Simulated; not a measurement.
{"formula": "Ca2TiO4", "space_group": "I4/mmm", "property": "relaxed structure and formation energy", "method": {"name": "r²SCAN", "program": "dft", "known_error": "On oxides and halides in our tests, it missed measured formation enthalpies by 0.07 eV per atom and volumes by 1% on average. Its competing phases and elements may have used one too. Put on one zero, their energies agreed within 0.13 meV per atom in nine of ten, but about one magnetic run in fifty ended in another state."}, "notes": ["A learned potential took the relaxation's first steps, and DFT finished it. No distortion of lower symmetry was looked for, except any that an order of spins or orbitals brings, so the crystal may be unstable against one.", "The hull is built from a list of measured and predicted phases of these elements, in the same method. Most of those were relaxed by a learned potential and then loosely by DFT, which in a few left the potential's cell as it was.", "In our tests the cohesive energies of 22 transition metals missed by 0.4 eV per atom on average, and a compound carries its elements' errors in proportion.", "A label such as O1 counts that element's sites, in the structure's order.", "The formation energy is relative to fcc Ca, ω-Ti (lower in r²SCAN than its usual form) and O₂ molecules.", "The relaxed crystal is itself among the listed phases, one from the Materials Project.", "The gap in r²SCAN is typically 20 to 30% too narrow, by our tests."], "structure": {"cell": {"a": 3.817, "c": 11.887}, "sites": [["Ca", "4e", 0, 0, 0.3538], ["Ti", "2a", 0, 0, 0], ["O", "4c", 0, 0.5, 0], ["O", "4e", 0, 0, 0.1657]], "relaxed_in": "r²SCAN", "before_relaxation": {"source": "a calculated one from the Materials Project", "space_group": "I4/mmm", "cell": {"a": 3.856, "c": 11.986}, "sites": [["Ca", "4e", 0, 0, 0.3533], ["Ti", "2a", 0, 0, 0], ["O", "4c", 0, 0.5, 0], ["O", "4e", 0, 0, 0.166]]}}, "values": {"formation_energy_eV_per_atom": -3.343, "energy_above_hull_meV_per_atom": 43, "cohesive_energy_eV_per_atom": 6.23, "band_gap_eV": 2.35, "gap_is_direct": false, "least_direct_gap_eV": 2.66, "density_g_per_cm3": 3.68, "volume_Å3_per_atom": 12.37, "magnetic_order": "none", "dimensions_of_bonding": 3, "is_polar": false, "nearest_neighbours_Å": {"Ti–O": 1.91, "Ca–O": 2.24}, "neighbours": {"Ca": "9 O (1 at 2.24, 4 at 2.58 and 4 at 2.71 Å)", "Ti": "6 O (4 at 1.91 and 2 at 1.97 Å) [TiO₆ octahedron]", "O1": "2 Ti at 1.91 Å (180° apart) and 4 Ca at 2.58 Å", "O2": "1 Ti at 1.97 Å and 5 Ca (1 at 2.24 and 4 at 2.71 Å)"}, "shortest_distances_of_other_pairs_Å": {"Ca–Ti": 3.21, "Ca–Ca": 3.47, "Ti–Ti": 3.82}, "lowest_mixture_of_other_formulas": [{"formula": "CaTiO3", "space_group": "Pnma", "share_of_atoms": 0.714, "formation_energy_eV_per_atom": -3.447, "structure_is_from": "the Materials Project"}, {"formula": "CaO", "space_group": "Fm-3m", "share_of_atoms": 0.286, "formation_energy_eV_per_atom": -3.219, "structure_is_from": "the Materials Project"}], "energy_above_that_mixture_meV_per_atom": 39}, "notes_on_the_results": {"notes": ["Through its 9 O, Ca shares faces with 5 Ca and 4 Ti, edges with 4 Ca, and corners with 8 Ca and 1 Ti. Through its 6 O, Ti shares faces with 8 Ca, and corners with 2 Ca and 4 Ti (Ti–O–Ti 180°).", "The crystal lies 43 meV per atom above another structure of this formula, one built by analogy with a form of Ca₂GeO₄, in space group Pnma. That structure has a formation energy of −3.386 eV per atom and 14.8 Å³ per atom, and is listed with 28 atoms in its primitive cell. On its own mesh of k-points, that structure's gap is 4.8 eV in r²SCAN.", "No moments survive from a start with parallel spins.", "The band gap is indirect, from the zone-boundary point k = (0.5, 0.5, 0) to Γ. The least direct gap lies at Γ. Here k is in the reciprocal axes of the conventional cell."]}, "run_times": {"relaxation_and_ground_state": ["r²SCAN single point, 2 runs (7 atoms): 5 s (100 k-points, spin-polarised) and 5 s (512 k-points) on 4 vCPUs.", "r²SCAN relaxation (7 atoms, 100 k-points, 6 steps): 6 s on 4 vCPUs (AMD EPYC 9R45).", "r²SCAN single point with band energies, 2 runs (7 atoms, 100 k-points): 2 s (bands at 7 k-points) and 4 s (bands at 65 k-points) on 4 vCPUs (AMD EPYC 9R45).", "Together these used 88 vCPU-seconds."]}}